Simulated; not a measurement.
{"formula": "Ag2InGaTe4", "space_group": "I-4", "property": "point defect", "of": {"defect": "Mg on Ga's site"}, "method": {"name": "r²SCAN+rVV10 supercell at one k-point, searched from several starting structures in PBEsol, corrected for its size, and set against HSE06's band edges", "program": "VASP 6.6.1, with our DFT code for the band edges and the permittivity, and pydefect 0.10.1 for the correction", "known_error": "Twenty-four acceptors' levels were 0.26 eV from measured ones on average, and mostly too deep; formation energies were 0.5 eV off for Schottky and Frenkel pairs, nearly all in halides, and a like calculation of neutral oxygen vacancies was 0.8 eV off."}, "notes": ["Charges from +1 to −1 were calculated, in a supercell of 48 atoms whose images lie 11.9 Å apart. There, at one mean-value k-point, away from Γ, VASP relaxed eight defect structures with PBEsol, and then, with r²SCAN+rVV10, the best at each charge that the defect held. A relaxation stops, often at its first step in the second functional, once it is predicted to gain under 4 meV more in the first or 8 meV in the second, and that gain is counted. One that runs out of steps may have up to 50 meV left. The size correction (after Kumagai and Oba) uses a static permittivity of 11.9 to 12.5 by axis.", "Only the nearest neighbours are listed, so longer bonds may be left out.", "The remaining notes are on the crystal's structure and ground state.", "r²SCAN+rVV10 puts Cu's and Ag's filled d levels too high, so such a compound's gap is typically 0.6 to 1.1 eV too narrow, and can close.", "With spin–orbit coupling a gap in r²SCAN+rVV10 is usually too narrow, so it needn't be nearer the real one than the gap without."], "values": {"host_band_gap_eV": 1.13, "stable_charges": [0, -1], "transition_levels": [{"charges": "0/-1", "above_valence_band_eV": 0.04, "below_conduction_band_eV": 1.09, "kind": "shallow acceptor"}], "formation_energy_with_fermi_level_at_valence_band_top_eV": {"0": 0.77, "-1": 0.81}, "formation_energy_with_fermi_level_in_mid_gap_eV": 0.25, "growth_for_these_energies": {"favours_the_defect": "most", "chemical_potentials_from_elements_at_0_K_eV": {"Mg": -1.97, "Ga": -0.95}, "in_equilibrium_with": ["solid AgGaTe₂ from the Materials Project", "solid Ag₂Te from the Materials Project", "solid MgTe from the Materials Project", "solid MgTe₂ from the Materials Project"]}}, "structure": {"cell": {"a": 6.398, "c": 12.418}, "sites": [["Ag", "2a", 0, 0, 0], ["Ag", "2c", 0, 0.5, 0.25], ["In", "2b", 0, 0, 0.5], ["Ga", "2d", 0, 0.5, 0.75], ["Te", "8g", 0.2373, 0.2573, 0.8697]], "relaxed_in": "r²SCAN+rVV10", "starting_structure": "a calculated one from the Materials Project"}, "ground_state": {"method": "r²SCAN+rVV10", "program": "our DFT code", "energy_above_hull_meV_per_atom": 2, "magnetic_order": "none"}, "notes_on_the_results": {"notes": ["Aligned by the mean electrostatic potential, HSE06's valence-band top lies 0.27 eV below r²SCAN+rVV10's, and its conduction-band bottom 0.20 eV above r²SCAN+rVV10's, whose gap is 0.67 eV with the supercell's settings. These values leave out spin–orbit coupling, which narrows the ground state's gap by 0.19 eV. Unless it is said below, a deep level stays put while those edges move, so its depth changes by that edge's shift.", "The level (0/−1) is shallow: no deeper state of its hole was found by a search that began in PBEsol, and a hydrogen-like model with a calculated band mass of 0.44 free-electron masses binds it by roughly 0.041 eV.", "At a charge of −1, it has 4 Te at 2.74 Å, where Ga had 4 Te at 2.63 Å.", "These energies put the crystal 2 meV per atom above its competing phases of other formulas, which is within the functional's error, so it is taken as level with them, which narrows the chemical potentials' range or fixes them.", "With the Fermi level less than 0.32 eV below the conduction-band bottom its energy is below zero, so it would form until it had pushed the Fermi level back."]}, "run_times": {"this_property": ["Our DFT code, r²SCAN single point, 2 runs (8 atoms): 10 s (36 k-points) and 18 s (144 k-points) on 4 vCPUs (AMD EPYC).", "Our DFT code, r²SCAN single point with band energies, 3 runs (8 atoms): from 9 s (75 k-points, bands at 4 k-points) to 27 s (5×5×5 k-mesh, bands at 80 k-points) on 4 vCPUs (AMD EPYC), summing to 49 s.", "Our DFT code, HSE06 single point, 2 runs (8 atoms, 75 k-points): 35 to 38 s each on 16 vCPUs (AMD EPYC).", "Our DFT code, r²SCAN DFPT Γ-point phonons, permittivity and Born charges with their ground state (8 atoms, 144 k-points, further k-points of its own for the field's response): 1.9 min on 16 vCPUs (AMD EPYC).", "pydefect, finite-size charge corrections, 7 runs: 2 to 3 s each on 4 vCPUs (AMD EPYC), summing to 18 s.", "Its runs, timed or not, include those on the perfect crystal, and any on an element, but not those behind its hull of competing phases."]}}